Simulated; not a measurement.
{"formula": "Y5CuS4", "space_group": "C2/m", "property": "relaxed structure and formation energy", "method": {"name": "r²SCAN", "program": "dft", "known_error": "On compounds other than oxides and halides in our tests, it missed measured formation enthalpies by 0.06 eV per atom and volumes by 1.6% on average. Its competing phases and elements may have used any of our builds. Put on one zero, their energies agreed within 0.13 meV per atom in nine of ten, but about one magnetic run in fifty ended in another state."}, "notes": ["A learned potential took the relaxation's first steps, and DFT finished it. No distortion of lower symmetry was looked for, except any that an order of spins or orbitals brings, so the crystal may be unstable against one.", "The hull is built from a list of measured and predicted phases of these elements, in the same method. Most of those were relaxed by a learned potential and then loosely by DFT, which in a few left the potential's cell as it was.", "In our tests the cohesive energies of 22 transition metals missed by 0.4 eV per atom on average, and a compound carries its elements' errors in proportion.", "The states at the Fermi level are averaged over about 0.1 eV.", "A label such as Y1 counts that element's sites, in the structure's order.", "The formation energy is relative to hcp Y (ferromagnetic in r²SCAN, unlike the real metal; the moments lower that metal by about 40 meV per Y atom), fcc Cu and orthorhombic S₈.", "Our list of phases has no other structure of this formula, so none was compared."], "structure": {"cell": {"a": 13.198, "b": 3.886, "c": 9.735, "beta": 119.97}, "sites": [["Y", "2a", 0, 0, 0], ["Y", "4i", 0.1957, 0, 0.7947], ["Y", "4i", 0.4001, 0, 0.5996], ["Cu", "2c", 0, 0, 0.5], ["S", "4i", 0.1979, 0, 0.2965], ["S", "4i", 0.3971, 0, 0.092]], "relaxed_in": "r²SCAN", "before_relaxation": {"source": "a calculated one from the Alexandria database", "space_group": "C2/m", "cell": {"a": 13.226, "b": 3.897, "c": 9.741, "beta": 120.04}, "sites": [["Y", "2a", 0, 0, 0], ["Y", "4i", 0.1978, 0, 0.7976], ["Y", "4i", 0.3986, 0, 0.6016], ["Cu", "2c", 0, 0, 0.5], ["S", "4i", 0.1992, 0, 0.2973], ["S", "4i", 0.3978, 0, 0.0939]]}}, "values": {"formation_energy_eV_per_atom": -1.862, "energy_above_hull_meV_per_atom": 18, "cohesive_energy_eV_per_atom": 5.49, "band_gap_eV": 0.0, "states_at_fermi_level_per_eV_per_atom": 0.43, "unenhanced_sommerfeld_coefficient_mJ_per_K2_per_mol_of_atoms": 1.0, "density_g_per_cm3": 4.89, "volume_Å3_per_atom": 21.62, "magnetic_order": "none", "dimensions_of_bonding": 3, "is_polar": false, "nearest_neighbours_Å": {"Y–Cu": 2.74, "Y–S": 2.76}, "neighbours": {"Y1": "6 S at 2.76 Å [YS₆ octahedron]", "Y2": "1 Cu at 2.74 Å and 5 S (1 at 2.78, 2 at 2.79 and 2 at 2.80 Å)", "Y3": "2 Cu at 2.78 Å and 4 S (2 at 2.79, 1 at 2.82 and 1 at 2.85 Å)", "Cu": "6 Y (2 at 2.74 and 4 at 2.78 Å) [octahedron]", "S1": "6 Y (1 at 2.76, 4 at 2.79 and 1 at 2.82 Å)", "S2": "6 Y at 2.76 to 2.85 Å"}, "shortest_distances_of_other_pairs_Å": {"Y–Y": 3.89, "Cu–Cu": 3.89}, "lowest_mixture_of_other_formulas": [{"formula": "Y6CuS5", "space_group": "C2/m", "share_of_atoms": 0.9, "formation_energy_eV_per_atom": -1.947, "structure_is_from": "Alexandria"}, {"formula": "Y2CuS", "space_group": "Cmcm", "share_of_atoms": 0.1, "formation_energy_eV_per_atom": -1.278, "structure_is_from": "Alexandria"}], "energy_above_that_mixture_meV_per_atom": 18}, "notes_on_the_results": {"notes": ["Through its 6 S, Y1 shares edges with 12 Y, and corners with 6 Y (Y–S–Y 176 to 180°). Through its 5 S, Y2 shares edges with 8 Y, and corners with 9 Y (Y–S–Y 87 to 179°). Through its 4 S, Y3 shares edges with 5 Y, and corners with 10 Y (Y–S–Y 87 to 180°). That count leaves out Cu.", "The relaxed crystal is itself among the listed phases, one from Alexandria.", "No lower state came from starting with parallel spins."]}, "run_times": {"relaxation_and_ground_state": ["The learned potential PET-MAD, first guess at the structure, which DFT may not use (10 atoms): 12 s on 4 vCPUs (Intel Xeon).", "r²SCAN single point, 2 runs (10 atoms): 11 s (144 k-points, light settings) and 15 s (48 k-points, spin-polarised) on 4 vCPUs (AMD EPYC).", "r²SCAN single point, 3 runs (10 atoms): from 8 s (144 k-points, spin-polarised, light settings) to 11 s (432 k-points) on 16 vCPUs (AMD EPYC), summing to 28 s.", "r²SCAN relaxation (10 atoms, 200 k-points, 5 steps): 14 s on 16 vCPUs (AMD EPYC).", "r²SCAN single point with band energies (10 atoms, 216 k-points, bands at 283 k-points): 11 s on 16 vCPUs (AMD EPYC).", "Together these used 17 vCPU-minutes."]}}